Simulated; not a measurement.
{"reaction": "NbEt5 + H2O → NbEt4(OH) + C2H6", "what": "Exchange of Et in pentaethylniobium with H2O, in the gas", "ligands": {"Et": "ethyl", "OH": "hydroxo"}, "about": "Each species is calculated as one uncharged molecule in vacuum, in its lowest form found, whatever its form in a real solid, liquid or vapour. Molecules are chosen to fill series, and some have never been made.", "series": ["Exchange of X in NbX5 with H2O, in the gas"], "method": {"program": "The DFT code, in Gaussian basis sets, with all electrons and scalar relativity (X2C).", "structures": "Shapes, conformers and spins were searched with the learned potential OrbMol-v2. The lowest few of each spin were then relaxed in PBE0-D3(BJ), which also gave the harmonic vibrations. That used x2c-TZVPPall on C and H, and the energies' basis on other atoms.", "energies": "Single points on those structures, each with a search for lower electronic states, in x2c-TZVPPall (quadruple zeta from K on) with added diffuse functions, and with no counterpoise correction. Open shells are unrestricted, and so is a singlet where that lowers it. Each species has the spin that is lowest in ωB97M-V, which is the main method. ωB97M(2) is a double hybrid.", "CCSD(T)": "On restricted Hartree–Fock orbitals, in x2c-TZVPPall, plus MP2's change on going to x2c-QZVPPall with added diffuse functions. Hf to Hg instead have cc-pwCVTZ-PP and cc-pwCVQZ-PP, with core potentials. The valence is correlated, with any shells just under it, and the rest is frozen. It isn't extrapolated to a complete basis.", "thermal_terms": "An ideal gas at 1 bar, of rigid rotors with PBE0-D3(BJ)'s unscaled harmonic vibrations. The entropy of modes under about 100 cm⁻¹ is damped by Grimme's formula. Only one conformer counts, so entropies and free energies of floppy molecules are rough. All the methods share these terms, and the spin–orbit shift.", "charges_and_bond_orders": "Intrinsic charges and spin populations come from the DFT code's own form of intrinsic atomic orbitals, and bond orders are Wiberg–Mayer indices in similar orbitals.", "spin_orbit_coupling": "Its shift is that of self-consistent two-component PBE0, in a triple-zeta basis with spin–orbit core potentials on heavy atoms. A light degenerate radical has its first-order lowering instead, and a free F, Cl or Br atom has its hydride's shift plus that lowering (an atom's from the DFT code's built-in PBE atom)."}, "check_against_measurements": "This reaction counts as unchecked, as the check had too few cases like it. On 30 measured exchange enthalpies (nearly all the mean, per ligand, of replacing all of a centre's halides, methyls or hydrides with HF or water), ωB97M-V is off by a mean of 5 kJ/mol (11%), and passes the marks that were set beforehand.", "check_of_the_search": "Of 139 random reactions that were searched again, with 2.5 times the effort and other random starts, 0 of 263 species and 2 of 32 saddles came out over 4 kJ/mol lower. The largest fall in a barrier was 41 kJ/mol (13%). The reaction enthalpies moved by a mean of 0.1 kJ/mol (0.04%). That leaves out 1 whose repeat hadn't ended.", "products_less_reactants": {"enthalpy_at_298_K_kJ_per_mol": {"ωB97M-V": -158.3, "PBE0-D3(BJ)": -156.8, "r²SCAN-D4": -170.4, "ωB97M(2)": -158.3, "CCSD(T)": -154.2}, "agreement": "The 5 values agree on its sign. They span 16 kJ/mol, or 10% of ωB97M-V's.", "its_parts_kJ_per_mol": {"ωB97M-V electronic energy": -161.5, "spin–orbit shift": 0.0, "PBE0-D3(BJ) zero-point energy": 3.4, "heating to 298 K": -0.1}, "PBE0-D3(BJ)_entropy_at_298_K_J_per_mol_K": 34, "ωB97M-V_Gibbs_energy_at_1_bar_kJ_per_mol": {"298 K": -168, "500 K": -173, "700 K": -176}, "D3(BJ)_dispersion's_part_of_PBE0's_value_kJ_per_mol": 15.5}, "barrier": {"path": "One step, in the reactant's spin, in which one molecule of the co-reactant binds to the centre, and passes a hydrogen to the leaving ligand's donor atom. No other mechanism was searched, and one may be faster. Any complex of the two reactants isn't calculated here. Where a Lewis acid meets a base such as NH3 or H2O, the barrier from their complex can be higher by 100 kJ/mol or more.", "search": "It's the lowest found in 48 tries with the learned potential OrbMol-v2, refined in PBE0-D3(BJ). Only the potential's own saddle, which lies close by, was followed downhill to both sides.", "check_against_measurements": "This kind of step is unchecked, as the check had no such case. A check on 9 measured activation energies (of β-hydride elimination from alkyls of B, Al and Ga, and of the decay of SiH4, Si2H6 and GeH4) missed its marks, as only 5 gave a saddle in PBE0. With ωB97M-V added for such saddles, 9 of the same cases give one, and ωB97M-V is off by a mean of 10 kJ/mol (6.3%), and most on Si2H6, whose saddle lies under its products. Its changes between like molecules are 83% off, and too few are clear for a verdict.", "from_the_separate_reactants_to_the_saddle_without_tunnelling": {"enthalpy_at_298_K_kJ_per_mol": {"ωB97M-V": 21.0, "PBE0-D3(BJ)": 18.7, "r²SCAN-D4": 8.7, "ωB97M(2)": 21.4, "CCSD(T)": 23.6}, "agreement": "The 5 values agree on its sign. They span 15 kJ/mol, or 71% of ωB97M-V's.", "its_parts_kJ_per_mol": {"ωB97M-V electronic energy": 25.8, "spin–orbit shift": 0.0, "PBE0-D3(BJ) zero-point energy": 0.2, "heating to 298 K": -5.1}, "PBE0-D3(BJ)_entropy_at_298_K_J_per_mol_K": -157, "ωB97M-V_Gibbs_energy_at_1_bar_kJ_per_mol": {"298 K": 68, "500 K": 100, "700 K": 132}, "D3(BJ)_dispersion's_part_of_PBE0's_value_kJ_per_mol": -9.9}, "saddle_in_PBE0-D3(BJ)": {"imaginary_wavenumber_cm⁻¹": 1174, "breaking": [{"bond": "O–H", "length_Å": 1.206, "order": 0.42}, {"bond": "Nb–C", "length_Å": 2.428, "order": 0.44}], "forming": [{"bond": "C–H", "length_Å": 1.402, "order": 0.38}, {"bond": "Nb–O", "length_Å": 2.23, "order": 0.39}], "moving_hydrogen's_intrinsic_charge_e": 0.3, "centre's_intrinsic_charge_e": 1.41, "atoms_Å": "Nb 0.000 0.000 0.000; C 2.804 -0.191 1.736; C 1.290 -0.215 1.719; H 3.181 0.763 1.361; H 3.215 -0.326 2.742; H 3.233 -0.977 1.109; H 0.889 0.554 2.393; H 0.903 -1.166 2.125; C 1.500 -3.187 0.296; C 1.181 -2.025 -0.632; H 2.374 -3.748 -0.046; H 1.705 -2.865 1.317; H 0.666 -3.894 0.338; H 2.004 -1.299 -0.657; H 1.116 -2.384 -1.665; C 0.837 2.964 0.987; C 0.950 1.992 -0.185; H -0.204 3.225 1.197; H 1.261 2.560 1.907; H 1.362 3.903 0.780; H 2.004 1.728 -0.352; H 0.628 2.500 -1.096; C -3.173 0.590 0.756; C -1.750 0.380 1.235; H -3.496 -0.207 0.081; H -3.269 1.527 0.203; H -3.891 0.631 1.581; H -1.395 1.260 1.795; H -1.699 -0.451 1.957; C -1.142 1.012 -2.139; C 0.134 0.221 -2.166; H -1.042 2.025 -2.529; H -1.514 1.178 -1.088; H -1.972 0.496 -2.618; H 0.034 -0.724 -2.691; H 1.008 0.766 -2.512; O -1.369 -1.581 -0.774; H -0.216 -1.916 -0.665; H -1.935 -1.898 -0.068"}}, "rates": {"method": "Transition-state theory for this one path, with no tunnelling or recrossing, for a free precursor molecule in 100 Pa of the co-reactant. It's capped where the step or its reverse would outrun the collisions of hard spheres 5 Å across. Where the two bind by over about 90 kJ/mol, most of the precursor can be held as their complex, and reacts more slowly than this. It's the forward rate alone, in the high-pressure limit, so a small molecule at a reactor's pressure can be far slower, and a surface far faster. The rates aren't checked against measurements, and an error of 10 kJ/mol changes one 8-fold at 300 °C. The methods share their entropies, whose error can be tenfold too, and isn't in the spread.", "200 °C": {"log10_of_the_rate_per_s": {"ωB97M-V": -0.6, "PBE0-D3(BJ)": -0.3, "r²SCAN-D4": 0.8, "ωB97M(2)": -0.6, "CCSD(T)": -0.9}, "spread_across_methods_in_powers_of_ten": 1.6, "in_ωB97M-V": {"set_by": "the saddle", "ΔH_kJ_per_mol": 21, "log10_of_the_prefactor_of_exp(−ΔH/RT)_per_s": 1.7}}, "300 °C": {"log10_of_the_rate_per_s": {"ωB97M-V": -0.1, "PBE0-D3(BJ)": 0.1, "r²SCAN-D4": 1.0, "ωB97M(2)": -0.2, "CCSD(T)": -0.4}, "spread_across_methods_in_powers_of_ten": 1.4, "in_ωB97M-V": {"set_by": "the saddle", "ΔH_kJ_per_mol": 21, "log10_of_the_prefactor_of_exp(−ΔH/RT)_per_s": 1.8}}, "400 °C": {"log10_of_the_rate_per_s": {"ωB97M-V": 0.2, "PBE0-D3(BJ)": 0.4, "r²SCAN-D4": 1.2, "ωB97M(2)": 0.2, "CCSD(T)": 0.0}, "spread_across_methods_in_powers_of_ten": 1.2, "in_ωB97M-V": {"set_by": "the saddle", "ΔH_kJ_per_mol": 22, "log10_of_the_prefactor_of_exp(−ΔH/RT)_per_s": 1.9}}}, "species": [{"species": "NbEt5", "name": "pentaethylniobium", "formula": "C10H25Nb", "spin": "singlet", "starts_relaxed": {"by the learned potential": 40, "by DFT, until clearly higher": 2}, "in_PBE0-D3(BJ)": {"bonds_to_the_centre": [{"ligand": "Et", "count": 3, "distances_Å": {"Nb–C": 2.171}, "bond_order": 0.85, "relaxed_force_constant_N_per_m": 163, "ligand's_intrinsic_charge_e": -0.27}, {"ligand": "Et", "count": 2, "distances_Å": {"Nb–C": 2.191}, "bond_order": 0.82, "relaxed_force_constant_N_per_m": 165, "ligand's_intrinsic_charge_e": -0.3}], "angles_degrees": {"C–Nb–C": [80, 82, 83, 99, 110, 113, 125, 135, 136]}, "centre's_charge_e": {"intrinsic": 1.3, "Bader": 2.04}, "dipole_moment_D": 1.94, "highest_filled_level_eV": -6.6, "orbital_gap_eV": 5.14, "zero_point_energy_kJ_per_mol": 844.7, "entropy_at_298_K_J_per_mol_K": 557, "strongest_harmonic_infrared_bands_[cm⁻¹,km/mol]": [[417, 43], [556, 63], [3024, 164], [3080, 138], [3113, 68]], "atoms_Å": "Nb 0.000 0.000 0.000; C 2.959 -0.109 1.257; C 1.489 0.072 1.578; H 3.318 0.674 0.583; H 3.590 -0.073 2.151; H 3.148 -1.064 0.763; H 1.331 1.002 2.137; H 1.134 -0.734 2.239; C 0.901 -2.953 0.950; C 0.757 -2.039 -0.259; H 1.032 -3.999 0.654; H 1.762 -2.685 1.564; H 0.020 -2.919 1.599; H 1.661 -2.052 -0.876; H -0.040 -2.438 -0.906; C -0.185 2.566 0.724; C 0.785 2.023 -0.298; H -0.898 3.280 0.310; H -0.839 1.762 1.161; H 0.296 3.005 1.598; H 1.830 2.148 -0.027; H 0.621 2.432 -1.292; C -3.125 0.456 1.087; C -1.954 -0.472 0.828; H -3.424 0.992 0.182; H -2.879 1.211 1.838; H -4.011 -0.076 1.449; H -1.663 -0.993 1.755; H -2.255 -1.276 0.135; C -1.207 0.811 -2.190; C 0.048 -0.032 -2.169; H -1.079 1.781 -2.668; H -1.575 1.074 -1.158; H -2.064 0.298 -2.628; H -0.101 -1.023 -2.592; H 0.910 0.443 -2.630"}}, {"species": "H2O", "name": "water", "formula": "H2O", "smiles": "O", "spin": "singlet"}, {"species": "NbEt4(OH)", "name": "tetraethyl(hydroxo)niobium", "formula": "C8H21NbO", "spin": "singlet", "starts_relaxed": {"by the learned potential": 56, "by DFT, until clearly higher": 3}, "in_PBE0-D3(BJ)": {"bonds_to_the_centre": [{"ligand": "Et", "count": 2, "distances_Å": {"Nb–C": 2.157}, "bond_order": 0.8, "relaxed_force_constant_N_per_m": 147, "ligand's_intrinsic_charge_e": -0.32}, {"ligand": "Et", "count": 1, "distances_Å": {"Nb–C": 2.168}, "bond_order": 0.89, "relaxed_force_constant_N_per_m": 177, "ligand's_intrinsic_charge_e": -0.26}, {"ligand": "Et", "count": 1, "distances_Å": {"Nb–C": 2.187}, "bond_order": 0.88, "relaxed_force_constant_N_per_m": 182, "ligand's_intrinsic_charge_e": -0.25}, {"ligand": "OH", "count": 1, "distances_Å": {"Nb–O": 1.898}, "bond_order": 1.04, "relaxed_force_constant_N_per_m": 347, "ligand's_intrinsic_charge_e": -0.34}], "angles_degrees": {"C–Nb–C": [81, 83, 101, 116, 117, 126], "C–Nb–O": [85, 87, 105, 154]}, "centre's_charge_e": {"intrinsic": 1.45, "Bader": 2.23}, "dipole_moment_D": 0.4, "highest_filled_level_eV": -6.64, "orbital_gap_eV": 5.49, "zero_point_energy_kJ_per_mol": 708.6, "entropy_at_298_K_J_per_mol_K": 551, "strongest_harmonic_infrared_bands_[cm⁻¹,km/mol]": [[585, 84], [606, 150], [3026, 127], [3083, 100], [3918, 88]], "atoms_Å": "Nb 0.000 0.000 0.000; C 0.054 -0.505 3.302; C 0.772 -0.312 1.989; H -0.561 0.364 3.544; H -0.613 -1.371 3.260; H 0.735 -0.665 4.143; H 1.472 -1.144 1.797; H 1.396 0.603 2.014; C -2.426 1.286 1.434; C -1.035 1.654 0.944; H -2.899 2.102 1.989; H -2.407 0.420 2.102; H -3.089 1.040 0.601; H -0.427 2.064 1.755; H -1.094 2.420 0.159; C 2.097 1.983 -0.976; C 1.811 0.487 -1.054; H 2.198 2.327 0.057; H 3.025 2.253 -1.491; H 1.298 2.570 -1.436; H 2.629 -0.097 -0.614; H 1.708 0.154 -2.093; C 0.559 -2.793 -0.649; C -0.483 -2.120 0.236; H 0.537 -2.411 -1.676; H 0.404 -3.875 -0.719; H 1.576 -2.650 -0.269; H -1.489 -2.315 -0.141; H -0.426 -2.486 1.260; O -1.365 0.007 -1.318; H -2.284 -0.254 -1.388"}}, {"species": "C2H6", "name": "ethane", "formula": "C2H6", "smiles": "CC", "spin": "singlet"}], "run_times": ["search over shapes, conformers and spins, with the learned potential OrbMol-v2, 4 runs (3 to 36 atoms): 12 to 1,082 s each on 4 vCPUs (AMD EPYC, Intel Xeon).", "PBE0-D3(BJ) relaxations and vibrations, in the DFT code, 2 runs (31 to 36 atoms): 554 to 577 s each on 16 vCPUs (AMD EPYC, Intel Xeon).", "single points in four functionals, with PBE0's charges and bond orders, in the DFT code, 3 runs (31 to 39 atoms): 181 to 443 s each on 16 vCPUs (AMD EPYC).", "PBE0-D3(BJ) relaxations and vibrations, in the DFT code, 2 runs (3 to 8 atoms): 7 to 12 s each on 4 vCPUs (AMD EPYC).", "single points in four functionals, with PBE0's charges and bond orders, in the DFT code, 2 runs (3 to 8 atoms): 13 to 19 s each on 4 vCPUs (AMD EPYC).", "PBE0 single points without and with spin–orbit coupling, in the DFT code, 2 runs (36 to 39 atoms): 40 to 41 s each on 16 vCPUs (AMD EPYC).", "CCSD(T) in a triple-zeta basis, and MP2 in a quadruple-zeta one, in the DFT code, 2 runs (36 to 39 atoms): 84 to 89 s each on one H200.", "PBE0 single points without and with spin–orbit coupling, in the DFT code, 2 runs (3 to 8 atoms): 3 to 5 s each on 4 vCPUs (AMD EPYC).", "CCSD(T) in a triple-zeta basis, and MP2 in a quadruple-zeta one, in the DFT code, 2 runs (3 to 8 atoms): 3 to 8 s each on 4 vCPUs (AMD EPYC).", "PBE0 single points without and with spin–orbit coupling, in the DFT code (31 atoms): 35 s on 8 vCPUs (AMD EPYC).", "CCSD(T) in a triple-zeta basis, and MP2 in a quadruple-zeta one, in the DFT code (31 atoms): 59 s on one H100.", "search for the saddle point, with the learned potential OrbMol-v2 (39 atoms): 1,805 s on 4 vCPUs (AMD EPYC).", "PBE0-D3(BJ) saddle search and vibrations, in the DFT code (39 atoms): 367 s on 16 vCPUs (AMD EPYC)."]}